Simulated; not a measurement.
{"material": "amorphous Si₇₄B₁₈Li₈ oxide", "family": "silicate glasses and oxynitrides", "design": {"base": "Si", "second": "Li", "second_percent": 8, "third": "B", "third_percent": 18, "fourth": null, "fourth_percent": 0, "nitrogen": 0}, "nominal_atomic_percent": {"B": 6.45, "Li": 2.87, "O": 64.16, "Si": 26.52}, "method": "The learned potential PET-MAD-S 1.6 cooled 6 melts of about 101 atoms (starting temperature 4400 to 4500 K) at 120 K/ps, with its pressure corrected to DFT's, to 45% of their starting temperature, and then to 300 K in a few ps. r²SCAN+rVV10 then relaxed each glass's atoms and volume at 0 K. Springs kept the hot anions from pairing. So fast a quench leaves more disorder than a real glass has, and the composition may really crystallise or unmix. VASP then calculated the cells in r²SCAN+rVV10 at one k-point, without spin. A cell counts as relaxed if no force is over 0.15 eV/Å. A learned potential proposes how the ions follow a strain or a field, and directions in which it slides are pinned. That can leave one cell's modulus a fifth too high. The moduli are Voigt's averages, an upper bound. Neighbours are counted within 1.32 times the cation's usual distance to its three nearest anions, and their means are over the cations. The mean bond length averages each kind of bond's median. The formation energy is from the elements' crystals and molecules, whose runs had their own cutoff and k-meshes, with no correction. The electrons' responses are plain r²SCAN's. The spectrum is of independent electrons on a finer mesh, with the empty bands raised by HSE06's shift. Tauc's line is fitted where α is 30,000 to 200,000 per cm, and no gap is given where it ends well below the cells' lowest transitions. The index is at 633 nm, from ε∞ in a finite field, with that spectrum's dispersion.", "check_against_measurements": {"summary": "Against measurements on dense films and bulk glasses of oxides and oxynitrides, this method's mean error, and its root-mean-square error in a change, were: density 1% low and 5% (45 cases); Young's modulus 18% low and 21% (29 cases); index 1% high and 3% (34 cases); dielectric constant κ 3% low and 37% (76 cases); Tauc gap 13% low and 23% (31 cases, and 1 with no value). Over amorphous materials of all sorts, they were 1% high and 2% for 50 bond lengths, and 1% high and 13% for 53 coordination numbers. No formation energy or thermal conductivity was compared.", "properties": {"density": {"bar": "met", "least_change_taken_as_resolved": "12%"}, "Young's modulus": {"bar": "missed, with an error in a change of 21% (23% among films), against a bar of 11% and 64% for predicting no change", "least_change_taken_as_resolved": "26%"}, "refractive index": {"bar": "missed, with an error in a change of 4.1% among films, against a bar of 3.5% and 19% for predicting no change", "least_change_taken_as_resolved": "7%"}, "dielectric constant κ": {"bar": "missed, with an error in a change of 37% (45% among films), against a bar of 15% and 90% for predicting no change", "least_change_taken_as_resolved": "45%"}, "Tauc gap": {"bar": "missed, with an error in a change of 23%, against a bar of 9% and 39% for predicting no change", "least_change_taken_as_resolved": "26%"}, "mean bond length": {"bar": "missed, with an error in a change of 2.7% among films, against a bar of 2% and 22% for predicting no change", "least_change_taken_as_resolved": "4%"}, "mean coordination number": {"bar": "missed, with an error in a change of 13% (15% among films), against a bar of 10% and 69% for predicting no change", "least_change_taken_as_resolved": "17%"}}}, "density_g_per_cm3": {"mean": 2.225, "standard_error": 0.031, "cells": 6}, "youngs_modulus_gpa": {"mean": 60.629, "standard_error": 4.81, "cells": 6}, "refractive_index": {"mean": 1.483, "standard_error": 0.01, "cells": 4}, "static_dielectric_constant": {"mean": 4.127, "standard_error": 0.108, "cells": 4}, "tauc_gap_ev": {"mean": 7.798, "standard_error": 0.05, "cells": 4}, "mean_coordination": {"mean": 3.816, "standard_error": 0.036, "cells": 6}, "mean_bond_length_angstrom": {"mean": 1.617, "standard_error": 0.009, "cells": 6}, "formation_energy_ev_per_atom": {"mean": -2.865, "standard_error": 0.006, "cells": 6}, "reuss_lower_bound_on_youngs_modulus_gpa": 52.515, "neighbours": {"B": {"O": {"number": 3.026, "median_distance_angstrom": 1.371}}, "Li": {"O": {"number": 3.765, "median_distance_angstrom": 2.034}}, "O": {"B": {"number": 0.303, "median_distance_angstrom": 1.371}, "Li": {"number": 0.165, "median_distance_angstrom": 2.034}, "Si": {"number": 1.661, "median_distance_angstrom": 1.62}}, "Si": {"O": {"number": 4.012, "median_distance_angstrom": 1.62}}}, "spectrum": {"note": "Near and below the gap it includes the defect states that so fast a quench leaves.", "photon_energy_ev": [6.8, 7.3, 7.8, 8.3, 8.8, 9.3, 9.8, 10.3, 10.8], "epsilon_2": [0.011, 0.024, 0.052, 0.1, 0.222, 0.461, 0.903, 1.232, 1.536]}, "notes_on_the_results": {"remarks": ["HSE06's highest filled and lowest empty levels at Γ, which may be a defect's, lie 5.57, 5.55, 5.51, 5.30 eV apart in the cells. It puts the six levels on each side of the gap 1.11 eV further apart, on average, than r²SCAN does.", "Tauc's line is fitted to the cells' mean r²SCAN spectrum of independent electrons, raised by that much, where α is 30,000 to 200,000 cm⁻¹. α first reaches 10,000 cm⁻¹ at 7.65 eV and 100,000 cm⁻¹ at 9.20 eV.", "The cells' own indices are 1.474, 1.486, 1.464, 1.508, and those cells' mean density is 2.236 g/cm³."]}, "run_times": ["melt and quench on the learned potential PET-MAD-S 1.6 (with VASP's single points, to correct its pressure), 6 runs (99 to 103 atoms): 2,869 to 4,139 s each on 4 vCPUs (Intel Xeon).", "r²SCAN+rVV10 relaxation in VASP, 6 runs (99 to 103 atoms): 349 to 1,216 s each on 16 vCPUs (AMD EPYC).", "r²SCAN response to a field in VASP, 4 runs (99 to 103 atoms): 1,344 to 2,287 s each on 16 vCPUs (AMD EPYC).", "r²SCAN response to a field in VASP (again, by damped steps, as the Born charges had missed their sum rule), 3 runs (99 to 103 atoms): 1,664 to 2,159 s each on 16 vCPUs (AMD EPYC).", "r²SCAN+rVV10 force constants in VASP, 4 runs (99 to 103 atoms): 371 to 907 s each on 16 vCPUs (AMD EPYC, Intel Xeon).", "r²SCAN+rVV10 elastic constants in VASP, 6 runs (99 to 103 atoms): 928 to 1,420 s each on 16 vCPUs (AMD EPYC, Intel Xeon).", "HSE06 levels in VASP, 4 runs (99 to 103 atoms): 127 to 181 s each on 16 vCPUs (AMD EPYC).", "r²SCAN optical spectrum in VASP, 4 runs (99 to 103 atoms): 285 to 913 s each on 16 vCPUs (AMD EPYC, Intel Xeon)."]}